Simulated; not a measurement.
{"title": "A matched pair for the selective deposition of Mo: MoO₂Cl₂, with aniline as the inhibitor, on Mo(110) and on GaN", "precursor": "MoO₂Cl₂ [dichlorodioxomolybdenum]", "inhibitor": "aniline", "co-reactant": "H₂ [hydrogen]", "series": ["Selective deposition: MoO₂Cl₂ [dichlorodioxomolybdenum], after aniline, on two surfaces. The first is bare Mo(110), and the second is each member in turn"], "method": "Plane-wave PAW DFT, on periodic slabs. Learned potentials quenched any glass and proposed the poses and paths, and r²SCAN+rVV10 refined the lowest, so it gives the structures, bond lengths and charges. The other functionals' energies are single points on those structures, with hybrids only where the slab has a gap. A lower pose or path may exist, and only a few sorts of first reaction were searched. On a layer those were up to three sorts at what is left of the surface, and one attack on the inhibitor.", "known_errors": "Such calculations failed our test of whether they predict a measured selectivity. A kinetic rule, which we fixed beforehand, turned their energies into a call of growth on one surface, on the other, or with no selectivity. It was right for 22 of 50 published cases (44%), where always saying “no selectivity” is right for 25. Of the 25 selective cases it got 6 and had 3 backwards, and it called 9 of the other 25 selective. Where all the functionals agreed it was right for 19 of 38. On 24 further cases it got 11, as does that same guess. This tests the slabs, the energies and that rule together, and says nothing of any one energy's accuracy. The simpler comparisons of rates that are given here weren't tested themselves, and neither they nor the methods' agreement should be read as a forecast of whether or where a film grows. Each surface is one small, ideal patch, which is taken to stay as it is. A rate is that of the most reactive site that was found, however scarce, so a face with few such sites can seem as reactive as one with many. Steps, grain boundaries, dirt, later reactions, the precursor's decomposition in the gas and the growth of nuclei are left out, so a ratio of first steps' rates isn't a film's selectivity. This method's transition states missed our check against measurements: r²SCAN+rVV10 put 18 of 19, mostly of small molecules on silicon and metals, lower against the gas than experiments do, and was off by 0.38 eV on average (76% of their mean size, or 3.7 decades in a rate at 250 °C), and rev-vdW-DF2 by 0.30 eV (59%). A second check judged r²SCAN+rVV10's mean errors by pass marks that we fixed beforehand. Its measurements are mostly of small molecules, and its desorptions mostly of weakly bound ones, near 200 K. The 55 free-energy barriers to desorption from metals were 22% off, mostly too high, which passes, but is no better than guessing one value for all (rev-vdW-DF2 was 30% off, mostly too low, and misses). Without Au and Ag r²SCAN+rVV10's error is 32%, which would miss. The 31 on bare oxides and graphite were 18% off, which passes (rev-vdW-DF2 was 29% off, and misses). The 20 prefactors of desorption were 1.5 decades off, mostly too high, which only just passes, but is no better than guessing one value for all. The 16 free-energy barriers to a first reaction on metals were 26% off, mostly too low, which misses (rev-vdW-DF2 was 26% off, mostly too low, and misses). The 14 free-energy barriers to a layer's decomposition on metals were 51% off, mostly too high, which misses, and is no better than guessing one value for all (rev-vdW-DF2 was 50% off, and misses). The worst was four times too high, in a perfect layer that left its fragments no free site, and 3 more layers gave no value. The 10 chances that a precursor reacts at a collision were 4.2 decades off, too high in 8, which misses, and is no better than guessing one value for all (rev-vdW-DF2 was 4.0 decades off, too high in 8, and misses). About half of those references are our estimates from the dose that saturates a face, whereas the calculation is for its best site. The 12 chances that H₂ or CH₄ reacts at a collision with a metal were 1.6 decades off, too high in 12, which passes (rev-vdW-DF2 was 1.0 decades off, too high in 10, and passes). The 43 full layers' densities were 27% off, which misses. On metals the outcome was right for 42 of 43 molecules that react on heating, and 18 of 27 that leave whole, which misses. Another 5 of its slowest cases hadn't ended. No rate was checked for a precursor of Mo, Ru or Hf, on a native oxide, or for any precursor on a layer. The GaN slab isn't in its lowest form. The values here count from the slab as it was prepared, unless they say otherwise.", "definitions": "Energies are electronic ones, in eV, with no zero-point term. A binding energy, a top and a reaction energy count from the surface and the molecule apart, and are negative where they lie lower. A reaction's top is its highest saddle, or what stands in for one, and its products may lie higher still. Its barrier is that top above the whole molecule's bound state, as it's given. No barrier was searched between that state and the gas or a path's start, so the desorption barrier is taken as the binding's size. A reaction's values are those of the site where its path was followed, and its product may lie lower at another. A table of the fastest reaction's rates takes each method's own fastest at each temperature. But on a layer each reaction's way in from the gas was followed too, and gives the top where it's the harder step. A layer's loss counts from the intact layer, with any co-reactant apart. It's that of one of the better-held molecules, so a weaker one may go sooner, and the last ones later. A method that has no value for it is given r²SCAN+rVV10's in the fates. Those and the uptakes are a freshly dosed layer's, before any co-reactant. A star marks what is bound to the surface, and ·H a molecule or ligand that has taken up a hydrogen.", "rates": {"about": "Rates are by transition-state theory, from each named method's energies on r²SCAN+rVV10's structures, with a value for each temperature. The spread is the range of the methods' logarithms. rev-vdW-DF2 and optB88-vdW are close kin, so their agreement shows little. Gases are ideal, with their translation, rigid rotation, symmetry number and spin. Calculated vibrations are r²SCAN+rVV10's harmonic ones, of the whole molecule and of the surface's light atoms that it engages. A small imaginary one counts as real, and any under 50 cm⁻¹ is raised to that. Vibrations from the clean face are r²SCAN+rVV10's harmonic ones for the same sort of state without the inhibitor, so they leave out any entropy that crowding takes. Estimated vibrations come from a rule of ours, which turns a gas's rigid motions into soft vibrations and is fitted to calculated ones, so their prefactors are only typical ones. On 919 calculated states, most of them outside that fit, it misses the free energy's thermal part by 12% on average (about 13-fold in a rate at 280 °C), and by far more with bulky ligands, so it's shifted to match a like calculated state where there is one. Every site is taken to cover 0.2 nm², to match the calculated one, to ignore its neighbours and to trap each molecule that strikes it while it's empty. Desorption follows from that by detailed balance. “At once” marks a constant over kT/h, about 10¹³ s⁻¹, where this theory fails and no spread is given. A reaction's rate is how fast an unreacted site is converted for good, if that were its only reaction. A product can fall back until its by-product leaves, or until a further step uses it up, which is assumed to take a second. Only the time that a site spends unreacted is counted, so a rate can exceed that step's. A reaction with no barrier, whose product lies below the bound molecule, is taken straight from the gas, with no wait as that molecule, so its rate is an upper limit. A layer's group that leaves as a molecule counts as lost only once it's in the gas. An H atom that splits off an arriving molecule on a metal is assumed not to return. The rate includes the wait for a molecule, so it can't exceed the collisions, and methods that all reach that limit may still differ on the barrier. Tunnelling, other conformers and a weakly bound molecule's free gliding are left out, so the spread isn't the whole error. These are single steps on an ideal face, and not rates of growth.", "celsius": [250, 400, 550], "pressures_Pa": {"precursor": 10, "inhibitor": 100, "co-reactant": 100}}, "surfaces": {"Mo(110)": {"is": "bare Mo(110)", "work_function_eV": {"r²SCAN+rVV10": 4.74}}, "GaN": {"is": "GaN(0001), with OH on three in four of the top Ga atoms and H₂O on the rest", "note": "The slab is undoped, so the field of the crystal's spontaneous polarisation isn't screened by carriers.", "slab's_band_edges_from_the_vacuum_eV": {"r²SCAN+rVV10": {"highest_filled": -6.6, "lowest_empty": -3.56}, "HSE06-D3(BJ)": {"highest_filled": -7.2, "lowest_empty": -3.44}}}}, "precursor_on_the_clean_surfaces": {"Mo(110)": {"cell": "1.12 nm², 64 atoms before the gas, 3×3 k-points and 540 eV", "doubts": ["Some of these results are doubtful; see the notes after them."], "whole_molecule": {"held_by": "4 bonds between its Mo and the face's Mo, 4 bonds between its O and the face's Mo and 5 bonds between its Cl and the face's Mo", "shortest_distances_Å": {"its Mo to the face's Mo": 2.39, "its O to the face's Mo": 1.91, "its Cl to the face's Mo": 2.51}, "its_most_stretched_bond": "Mo–Cl, by 27%", "bader_charge_of_the_bound_molecule_e": -2.42, "binding_energy_eV": {"r²SCAN+rVV10": -5.06, "rev-vdW-DF2": -4.54, "optB88-vdW": -4.52, "spread": "0.54 eV (11%)"}, "vibrations": "calculated", "desorption": {"log10_prefactor_per_second_at_400_C": 17.6, "log10_rate_constant_per_second": {"r²SCAN+rVV10": [-30.1, -19.5, -12.7], "rev-vdW-DF2": [-25.1, -15.5, -9.5], "optB88-vdW": [-24.9, -15.4, -9.4], "spread": [5.2, 4.1, 3.3]}}}, "fastest_reaction_by_r²SCAN+rVV10_at_400_C": {"equation": "MoO₂Cl₂ → MoO₂Cl* + Cl*", "doubts": ["Some of these results are doubtful; see the notes after them."], "sort": "scission of its Mo–Cl bond", "bader_charge_of_the_gas's_atoms_at_its_end_e": -2.71, "reaction_energy_eV": {"r²SCAN+rVV10": -5.98, "rev-vdW-DF2": -5.35, "optB88-vdW": -5.3, "spread": "0.68 eV (11%)"}, "vibrations": "calculated", "notes_on_the_results": {"doubts": ["No barrier was found on the path to its product, so its rate is an upper limit.", "Its reaction energy is that of a lower form of the product, to which no way was calculated."]}}, "log10_rate_of_the_fastest_reaction_per_site_per_second": {"r²SCAN+rVV10": [4.1], "rev-vdW-DF2": [4.1], "optB88-vdW": [4.1]}, "other_reactions": [{"equation": "MoO₂Cl₂ → MoOCl* + O* + Cl*, in which further bonds part too", "doubts": ["Some of these results are doubtful; see the notes after them."], "r²SCAN+rVV10": {"reaction_energy_eV": -6.15}, "notes_on_the_results": {"doubts": ["Another proposed path, which might be lower, came to nothing in DFT.", "One of its bonds parts where no saddle was located, so its saddle is that of another stage.", "Bonds other than its own changed too, and the energies include that."]}}], "notes_on_the_results": {"doubts": ["The bound molecule has a bond far longer than in the gas (Mo–Cl, by 27%), so it's only loosely called whole.", "The single point of the bound molecule has a force of 0.18 eV/Å, where the run that made its structure had 0.02. That run had no spin, and the single point has moments."]}}, "GaN": {"cell": "1.05 nm², 132 atoms before the gas, 2×2 k-points and 540 eV", "doubts": ["Some of these results are doubtful; see the notes after them."], "whole_molecule": {"held_by": "2 bonds between its Mo and the face's O, 1 bond between its O and the face's Ga, 4 hydrogen bonds between its Cl and the face's H and 1 hydrogen bond between its O and the face's H", "shortest_distances_Å": {"its Mo to the face's O": 1.8, "its O to the face's Ga": 1.88, "its Cl to the face's H": 2.08}, "its_most_stretched_bond": "Mo–Cl, by 11%", "bader_charge_of_the_bound_molecule_e": -0.48, "binding_energy_eV": {"r²SCAN+rVV10": -1.63, "rev-vdW-DF2": -1.14, "optB88-vdW": -1.31, "HSE06-D3(BJ)": -1.64, "ωB97M-V": -1.47, "spread": "0.50 eV (31%)"}, "vibrations": "calculated", "desorption": {"log10_prefactor_per_second_at_400_C": 19.4, "log10_rate_constant_per_second": {"r²SCAN+rVV10": [4.4, 7.8, 9.9], "rev-vdW-DF2": [9.2, 11.5, 12.9], "optB88-vdW": [7.6, 10.2, 11.9], "HSE06-D3(BJ)": [4.4, 7.8, 9.9], "ωB97M-V": [6.1, 9.1, 10.9], "spread": [4.8, 3.7, 3.0]}}}, "fastest_reaction_by_r²SCAN+rVV10_at_400_C": {"equation": "O–H* + MoO₂Cl₂ → O–MoO₂Cl* + HCl", "sort": "exchange of its Cl with the face's O–H", "lengths_at_its_top_Å": {"O–H, parting": 1.37, "H–Cl, forming": 1.44, "Mo–O, forming": 1.96}, "barrier_eV": {"r²SCAN+rVV10": 1.11, "rev-vdW-DF2": 1.03, "optB88-vdW": 1.06, "HSE06-D3(BJ)": 1.1, "ωB97M-V": 1.24, "spread": "0.21 eV (19%)"}, "top_eV": {"r²SCAN+rVV10": -0.52, "rev-vdW-DF2": -0.12, "optB88-vdW": -0.24, "HSE06-D3(BJ)": -0.54, "ωB97M-V": -0.22, "spread": "0.42 eV (81%)"}, "reaction_energy_with_the_by_product_in_the_gas_eV": {"r²SCAN+rVV10": -0.38, "rev-vdW-DF2": -0.07, "optB88-vdW": -0.14, "HSE06-D3(BJ)": -0.45, "ωB97M-V": -0.19, "spread": "0.38 eV (100%)"}, "desorption_barrier_of_the_by_product_eV": {"r²SCAN+rVV10": 0.42, "rev-vdW-DF2": 0.33, "optB88-vdW": 0.39, "HSE06-D3(BJ)": 0.41, "ωB97M-V": 0.38, "spread": "0.09 eV (21%)"}, "vibrations": "calculated", "log10_prefactor_per_second_at_400_C": 12.6, "notes_on_the_results": {"doubts": ["A path with a saddle 0.51 eV lower was passed over, for its poorer product or its other stages."]}}, "log10_rate_of_the_fastest_reaction_per_site_per_second": {"r²SCAN+rVV10": [2.7, 1.6, 0.8], "rev-vdW-DF2": [-1.0, -1.4, -1.6], "optB88-vdW": [0.2, -0.5, -0.9], "HSE06-D3(BJ)": [2.8, 1.7, 0.9], "ωB97M-V": [0.0, -0.6, -1.0], "spread": [3.8, 3.1, 2.5]}, "other_reactions": [{"equation": "O–H* + MoO₂Cl₂ → O–MoOCl₂(OH)*", "r²SCAN+rVV10": {"reaction_energy_eV": -0.96}, "notes_on_the_results": {"doubts": ["At 400 °C its product mostly falls back."]}}], "notes_on_the_results": {"doubts": ["The face has rearranged under the bound molecule, in that 1 of its Ga–O and 3 of its O–H bonds parted. The binding includes that, and no barrier to it was searched for."]}}}, "inhibitor_on_the_clean_surfaces": {"Mo(110)": {"cell": "1.12 nm², 64 atoms before the gas, 3×3 k-points and 510 eV", "whole_molecule": {"held_by": "10 bonds between its C and the face's Mo and 1 bond between its N and the face's Mo", "shortest_distances_Å": {"its C to the face's Mo": 2.2, "its N to the face's Mo": 2.3}, "its_most_stretched_bond": "C–C, by 5%", "bader_charge_of_the_bound_molecule_e": -0.97, "binding_energy_eV": {"r²SCAN+rVV10": -3.47, "rev-vdW-DF2": -3.16, "optB88-vdW": -2.94, "spread": "0.53 eV (15%)"}, "vibrations": "calculated", "desorption": {"log10_prefactor_per_second_at_400_C": 18.8, "log10_rate_constant_per_second": {"r²SCAN+rVV10": [-14.3, -6.9, -2.2], "rev-vdW-DF2": [-11.3, -4.6, -0.3], "optB88-vdW": [-9.2, -2.9, 1.0], "spread": [5.1, 4.0, 3.2]}}}, "fastest_reaction_by_r²SCAN+rVV10_at_400_C": {"equation": "aniline → NHPh* + H*, by N–H scission", "doubts": ["Some of these results are doubtful; see the notes after them."], "sort": "scission of its N–H bond", "lengths_at_its_top_Å": {"N–H, parting": 1.4}, "bader_charge_of_the_gas's_atoms_at_its_end_e": -1.69, "barrier_eV": {"r²SCAN+rVV10": 0.92, "rev-vdW-DF2": 0.9, "optB88-vdW": 0.92, "spread": "0.02 eV (2%)"}, "top_eV": {"r²SCAN+rVV10": -2.55, "rev-vdW-DF2": -2.26, "optB88-vdW": -2.02, "spread": "0.53 eV (21%)"}, "reaction_energy_eV": {"r²SCAN+rVV10": -3.72, "rev-vdW-DF2": -3.34, "optB88-vdW": -3.16, "spread": "0.56 eV (15%)"}, "vibrations": "calculated", "log10_prefactor_per_second_at_400_C": 13.5, "notes_on_the_results": {"doubts": ["By r²SCAN+rVV10 at 400 °C its H could return within a second, so its rate holds only if that H is carried off.", "Its reaction energy is that of a lower form of the product, to which no way was calculated."]}}, "log10_rate_of_the_fastest_reaction_per_site_per_second": {"r²SCAN+rVV10": [5.3, 5.3, 5.3], "rev-vdW-DF2": [5.3, 5.3, 5.3], "optB88-vdW": [5.3, 5.3, 5.3], "spread": [0.0, 0.0, 0.0]}, "other_reactions": [{"equation": "aniline → C₆H₆N* + H*, by C–H scission", "r²SCAN+rVV10": {"reaction_energy_eV": -3.48}}]}, "GaN": {"cell": "1.05 nm², 132 atoms before the gas, 2×2 k-points and 540 eV", "whole_molecule": {"held_by": "1 hydrogen bond between its N and the face's H and 1 hydrogen bond between its H and the face's O", "shortest_distances_Å": {"its N to the face's H": 1.82, "its H to the face's O": 2.1}, "bader_charge_of_the_bound_molecule_e": 0.06, "binding_energy_eV": {"r²SCAN+rVV10": -0.75, "rev-vdW-DF2": -0.67, "optB88-vdW": -0.83, "HSE06-D3(BJ)": -0.77, "ωB97M-V": -0.72, "spread": "0.16 eV (21%)"}, "vibrations": "calculated", "desorption": {"log10_prefactor_per_second_at_400_C": 17.2, "log10_rate_constant_per_second": {"r²SCAN+rVV10": [11.3, 12.6, "at once"], "rev-vdW-DF2": [12.0, "at once", "at once"], "optB88-vdW": [10.5, 12.0, 13.0], "HSE06-D3(BJ)": [11.1, 12.5, "at once"], "ωB97M-V": [11.5, 12.8, "at once"], "spread": [1.5, null, null]}}}, "fastest_reaction_by_r²SCAN+rVV10_at_400_C": {"equation": "OH* + aniline → NHPh* + H₂O", "sort": "condensation of its N–H with the face's O–H group", "lengths_at_its_top_Å": {"N–H, parting": 1.28, "H–O, forming": 1.17, "Ga–N, forming": 2.0}, "barrier_eV": {"r²SCAN+rVV10": 1.09, "rev-vdW-DF2": 1.19, "optB88-vdW": 1.27, "HSE06-D3(BJ)": 1.11, "ωB97M-V": 1.27, "spread": "0.18 eV (17%)"}, "top_eV": {"r²SCAN+rVV10": 0.35, "rev-vdW-DF2": 0.52, "optB88-vdW": 0.44, "HSE06-D3(BJ)": 0.34, "ωB97M-V": 0.54, "spread": "0.20 eV (57%)"}, "reaction_energy_with_the_by_product_in_the_gas_eV": {"r²SCAN+rVV10": 0.49, "rev-vdW-DF2": 0.52, "optB88-vdW": 0.44, "HSE06-D3(BJ)": 0.34, "ωB97M-V": 0.48, "spread": "0.18 eV (37%)"}, "desorption_barrier_of_the_by_product_eV": {"r²SCAN+rVV10": 0.79, "rev-vdW-DF2": 0.71, "optB88-vdW": 0.74, "HSE06-D3(BJ)": 0.73, "ωB97M-V": 0.7, "spread": "0.09 eV (11%)"}, "vibrations": "calculated", "log10_prefactor_per_second_at_400_C": 10.0}, "log10_rate_of_the_fastest_reaction_per_site_per_second": {"r²SCAN+rVV10": [-5.4, -4.7], "rev-vdW-DF2": [-7.1, -6.0, -5.3], "optB88-vdW": [-6.3, -5.4, -4.8], "HSE06-D3(BJ)": [-5.3, -4.6], "ωB97M-V": [-7.3, -6.2, -5.4]}}}, "inhibitor_layers": {"Mo(110)": {"form": "a layer of C₆H₆N from aniline, held by N–Mo and C–Mo bonds (aniline → C₆H₆N* + ½ H₂)", "molecules_in_the_cell": 4, "molecules_per_nm2": 2.6, "height_Å": 2.8, "bonds_to_the_face": {"N–Mo": {"for_each_molecule": 2.2, "mean_Å": 2.29}, "C–Mo": {"for_each_molecule": 9.5, "mean_Å": 2.43}}, "share_of_the_face_hidden_from_above": 0.93, "widest_opening_from_above_Å": 1.1, "widest_opening_with_one_missing_Å": 4.7, "energy_of_adding_the_first_eV": {"r²SCAN+rVV10": -3.3, "rev-vdW-DF2": -3.06, "optB88-vdW": -2.84, "spread": "0.46 eV (14%)"}, "loss_by_H₂": {"equation": "C₆H₆N* + H₂ → aniline + H*", "doubts": ["Some of these results are doubtful; see the notes after them."], "top_eV": {"r²SCAN+rVV10": 1.12, "rev-vdW-DF2": 1.14, "optB88-vdW": 1.23, "spread": "0.11 eV (10%)"}, "note": "In r²SCAN+rVV10 its top is crossed far faster than this, and the rate is set by the escape of what leaves.", "reaction_energy_with_the_by_product_adsorbed_eV": {"r²SCAN+rVV10": -0.27, "rev-vdW-DF2": -0.11, "optB88-vdW": -0.04, "spread": "0.23 eV (85%)"}, "reaction_energy_with_the_by_product_in_the_gas_eV": {"r²SCAN+rVV10": 2.42, "rev-vdW-DF2": 2.2, "optB88-vdW": 2.02, "spread": "0.40 eV (17%)"}, "the_same_with_the_product_settled_to_a_lower_form_which_the_rates_do_not_use_eV": {"r²SCAN+rVV10": 2.03, "rev-vdW-DF2": 1.83, "optB88-vdW": 1.66, "spread": "0.37 eV (18%)"}, "vibrations": "calculated", "notes_on_the_results": {"doubts": ["A stretch of its way has no located saddle, and a higher one may lie there.", "One of its bonds parts where no saddle was located, so its saddle is that of another stage.", "The layer is crowded, in that its weakest molecule gains 0.5 eV less than a lone one in r²SCAN+rVV10. Any one molecule's loss can relieve that, so a fast loss may only thin the layer."]}}}, "GaN": {"form": "a layer of C₆H₆N from aniline, held by N–Ga bonds, in place of some of the face's OH (aniline + OH* → C₆H₆N* + H₂O)", "doubts": ["Some of these results are doubtful; see the notes after them."], "molecules_in_the_cell": 3, "molecules_per_nm2": 2.9, "height_Å": 5.0, "bonds_to_the_face": {"N–Ga": {"for_each_molecule": 1.0, "mean_Å": 2.09}}, "hydrogen_bonds": {"its N–H to the face's O": {"for_each_molecule": 2.0, "mean_Å": 1.87}}, "share_of_the_face_hidden_from_above": 0.71, "widest_opening_from_above_Å": 3.7, "widest_opening_with_one_missing_Å": 5.5, "face's_protons_left_in_the_cell": {"O–H": 9}, "energy_of_adding_the_first_eV": {"r²SCAN+rVV10": 0.07, "rev-vdW-DF2": 0.11, "optB88-vdW": -0.02, "HSE06-D3(BJ)": -0.06, "ωB97M-V": -0.04, "spread": "0.17 eV"}, "notes_on_the_results": {"doubts": ["By r²SCAN+rVV10 this form wouldn't be taken up in 100 s at 100 Pa and then stay for a second, between 100 and 300 °C, so the layer may not form.", "A proton moved as the first molecule relaxed, so that its energy is that of C₆H₇N, and not quite its equation's.", "Its first molecule's energy is +0.07 eV in r²SCAN+rVV10, where the separate calculation of its reactions on the clean face gave +0.49, at another site or in another pose or cell."]}}}, "precursor_on_a_full_layer": {"Mo(110)": {"cell": "1.54 nm², with 140 atoms in the slab and its layer, 2×2 k-points and a cutoff of 540 eV", "doubts": ["Some of these results are doubtful; see the notes after them."], "whole_molecule": {"held_by": "the charge that it has traded with the surface, with hydrogen bonding of its O to an inhibitor's H", "shortest_distances_Å": {"its O to an inhibitor's H": 1.97}, "height_of_its_Mo_above_the_undisturbed_layer's_highest_heavy_atom_Å": 2.9, "bader_charge_of_the_bound_molecule_e": -0.64, "binding_energy_eV": {"r²SCAN+rVV10": -1.15, "rev-vdW-DF2": -0.97, "optB88-vdW": -1.16, "spread": "0.19 eV (17%)"}, "vibrations": "estimated", "desorption": {"log10_prefactor_per_second_at_400_C": 16.4, "log10_rate_constant_per_second": {"r²SCAN+rVV10": [6.7, 8.9, 10.3], "rev-vdW-DF2": [8.4, 10.2, 11.3], "optB88-vdW": [6.6, 8.8, 10.2], "spread": [1.8, 1.4, 1.1]}}}, "fastest_reaction_by_r²SCAN+rVV10_at_400_C": {"equation": "[C₆H₅N]H* + MoO₂Cl₂ → [C₆H₅N]MoO₂Cl* + HCl, where the inhibitor's group is in square brackets", "sort": "an attack at the inhibitor's own N–H", "lengths_at_its_top_Å": {"N–H, parting": 1.59, "H–Cl, forming": 1.43, "Mo–N, forming": 1.98}, "barrier_eV": {"r²SCAN+rVV10": 1.6, "rev-vdW-DF2": 1.59, "optB88-vdW": 1.64, "spread": "0.05 eV (3%)"}, "top_eV": {"r²SCAN+rVV10": 0.45, "rev-vdW-DF2": 0.62, "optB88-vdW": 0.48, "spread": "0.17 eV (38%)"}, "reaction_energy_with_the_by_product_in_the_gas_eV": {"r²SCAN+rVV10": 0.08, "rev-vdW-DF2": 0.19, "optB88-vdW": 0.11, "spread": "0.11 eV"}, "desorption_barrier_of_the_by_product_eV": {"r²SCAN+rVV10": 0.6, "rev-vdW-DF2": 0.52, "optB88-vdW": 0.55, "spread": "0.08 eV (13%)"}, "vibrations": "estimated", "log10_prefactor_per_second_at_400_C": 11.5}, "log10_rate_of_the_fastest_reaction_per_site_per_second": {"r²SCAN+rVV10": [-3.3, -5.0, -4.3], "rev-vdW-DF2": [-7.8, -6.3, -5.3], "optB88-vdW": [-6.5, -5.3, -4.5], "spread": [4.5, 1.3, 1.0]}, "other_reactions": [{"equation": "MoO₂Cl₂ → MoOCl₂* + O*", "doubts": ["Some of these results are doubtful; see the notes after them."], "r²SCAN+rVV10": {"top_eV": -1.02, "reaction_energy_eV": -1.22}, "notes_on_the_results": {"doubts": ["At 400 °C its product mostly falls back.", "The search moved inhibitors by up to 1.8 Å across the face, and the energies include that. No barrier to those moves was calculated, so the layer may block more than this shows."]}}], "notes_on_the_results": {"doubts": ["The bound precursor is partly or wholly an ion, with no bond to the face or the layer. Such ions repel, so this binding holds only for about one to a cell, and doesn't show that they would fill the sites. No hybrid checked that transfer of charge, which semilocal functionals tend to overstate."]}}, "GaN": "It wasn't calculated, since this layer isn't shown to stay at any of these temperatures, by any of the methods."}, "precursor_on_a_layer_with_one_molecule_missing": {"Mo(110)": {"cell": "1.54 nm², with 127 atoms in the slab and its layer, 2×2 k-points and a cutoff of 540 eV", "not_searched": ["No further reaction was searched, since in the learned potential the precursor reacts freely with the face itself."], "whole_molecule": {"held_by": "bonding of its Mo to the face's Mo, bonding of its O to the face's Mo and bonding of its Cl to the face's Mo", "shortest_distances_Å": {"its Mo to the face's Mo": 2.38, "its O to the face's Mo": 2.07}, "height_of_its_Mo_above_the_undisturbed_layer's_highest_heavy_atom_Å": -0.3, "bader_charge_of_the_bound_molecule_e": -2.29, "binding_energy_eV": {"r²SCAN+rVV10": -5.66, "rev-vdW-DF2": -5.1, "optB88-vdW": -5.16, "spread": "0.56 eV (10%)"}, "vibrations": "estimated", "desorption": {"log10_prefactor_per_second_at_400_C": 18.2, "log10_rate_constant_per_second": {"r²SCAN+rVV10": [-35.3, -23.4, -15.8], "rev-vdW-DF2": [-29.9, -19.2, -12.4], "optB88-vdW": [-30.5, -19.6, -12.8], "spread": [5.4, 3.4]}}}, "fastest_reaction_by_r²SCAN+rVV10_at_400_C": {"equation": "MoO₂Cl₂ → MoO₂Cl* + Cl*", "doubts": ["Some of these results are doubtful; see the notes after them."], "sort": "scission of its Mo–Cl bond", "lengths_at_its_top_Å": {"Mo–Cl, parting": 2.71}, "barrier_eV": {"r²SCAN+rVV10": 0.11, "rev-vdW-DF2": 0.15, "optB88-vdW": 0.15, "spread": "0.04 eV (36%)"}, "top_eV": {"r²SCAN+rVV10": -5.55, "rev-vdW-DF2": -4.96, "optB88-vdW": -5.02, "spread": "0.59 eV (11%)"}, "reaction_energy_eV": {"r²SCAN+rVV10": -5.62, "rev-vdW-DF2": -5.02, "optB88-vdW": -5.02, "spread": "0.60 eV (11%)"}, "vibrations": "from the clean face and estimated", "log10_prefactor_per_second_at_400_C": 13.2, "notes_on_the_results": {"doubts": ["By r²SCAN+rVV10 at 400 °C its product mostly falls back, so its rate rests on the assumed further step, and would be higher if that is quicker, as when its parts move apart on the metal or one of them desorbs."]}}, "log10_rate_of_the_fastest_reaction_per_site_per_second": {"r²SCAN+rVV10": [-0.4, -0.3, -0.3], "rev-vdW-DF2": [-0.8, -0.6, -0.5], "optB88-vdW": [-1.3, -1.0, -0.8], "spread": [0.9, 0.7, 0.5]}}, "GaN": "It wasn't calculated, since this layer isn't shown to stay at any of these temperatures, by any of the methods."}, "comparison": {"about": "These are calculated steps on ideal slabs, and no forecast of whether or where a film grows, even where the methods agree. A rule that we built on such steps called 22 of 50 published cases of selective deposition rightly (44%), where always saying “no selectivity” gets 25. What follows comes from the same states as the rates above. The precursor's uptake is how often an empty site gains it for at least a second. Where the bound molecule stays that long, every collision is assumed to count, less any that a calculated saddle before that state turns back. Otherwise it's the collisions times the chance of its likeliest reaction that leaves its central atom there. It has a range where a product can fall back or carry that atom off, or where the whole molecule, if it ignored its neighbours, would fill most sites but leaves within a second, as the further step that uses that state up takes a second or no time. Where r²SCAN+rVV10 has a by-product leave within that second, its calculated exit is the further step, and gives no range. By our own criterion the inhibitor stays where a lone molecule takes the layer's form within 100 s at 100 Pa, and then can't return to the gas within a second. A form that loses an H to a metal, or an acidic one to a bare metallic nitride's N or a metal's adsorbed O (whose hop to the metal is assumed), stays instead unless it's over 0.2 eV uphill in free energy, with that H adsorbed or gone as H₂ at 0.1 Pa, and always where we lack the H's energy. The layer is then taken to be complete, unless heat removes one of its molecules, or takes one over the top of a scission on a metal (other than a β hydrogen's), within a second, which may only thin it, and the precursor then has no rate. Nor has it where a form that wouldn't last crosses such a top, or loses one of two fragments other than H, sooner than it returns to the gas. Otherwise, where no form stays the surface is taken to be clean, though a few molecules may still break there, and where only another form does, whose layer wasn't calculated, the precursor has no rate. A layer is full by our own cut-off on what a further molecule gains, and a missing molecule's site is as it was before the inhibitor came. Further bonds, cross-links and reactions of a molecule's leftover ligands are left out, and only a few sorts of loss were searched. A form that has given off a by-product is assumed not to return, though on a hydroxylated oxide it might, by taking a neighbouring OH's proton.", "the_inhibitor's_fate": {"Mo(110)": {"note": "These leave out its decomposition, which has no calculated rate.", "r²SCAN+rVV10": ["stays unless it decomposes", "stays unless it decomposes", "stays unless it decomposes"], "rev-vdW-DF2": ["stays unless it decomposes", "stays unless it decomposes", "stays unless it decomposes"], "optB88-vdW": ["stays unless it decomposes", "stays unless it decomposes", "stays unless it decomposes"]}, "GaN": {"r²SCAN+rVV10": ["doesn't stay by the paths that were found", "doesn't stay by the paths that were found", "doesn't stay by the paths that were found"], "rev-vdW-DF2": ["doesn't stay by the paths that were found", "doesn't stay by the paths that were found", "doesn't stay by the paths that were found"], "optB88-vdW": ["doesn't stay by the paths that were found", "doesn't stay by the paths that were found", "doesn't stay by the paths that were found"], "HSE06-D3(BJ)": ["doesn't stay by the paths that were found", "doesn't stay by the paths that were found", "doesn't stay by the paths that were found"], "ωB97M-V": ["doesn't stay by the paths that were found", "doesn't stay by the paths that were found", "doesn't stay by the paths that were found"]}}, "log10_of_the_precursor's_uptake_on_Mo(110)_over_that_on_GaN": {"without the inhibitor": {"r²SCAN+rVV10": ["0.2 to 1.3", "1.3 to 2.5", "2.3 to 3.3"], "rev-vdW-DF2": ["2.3 to 5.2", "3.3 to 5.6", "3.9 to 5.8"], "optB88-vdW": ["0.8 to 4.0", "2.1 to 4.6", "2.9 to 5.0"], "spread": [3.9, 3.1, 2.5]}}, "at_400_C": {"the inhibitor": "By r²SCAN+rVV10, on Mo(110) the inhibitor stays unless it decomposes, and on GaN it doesn't stay by the paths that were found. On Mo(110) no rate is given for the layer's loss by heat. On GaN the inhibitor would react in about 10^4.7 s, so a longer dose or a slightly lower barrier would leave some of it. The film's own surface is like Mo(110), so in this model further doses of the inhibitor would fare on the film as they do there.", "without the inhibitor": "By r²SCAN+rVV10, on Mo(110) the precursor binds by 5.1 eV and stays, and is assumed to be taken up at every collision, which is an upper limit, as any barrier on its way in is left out. On Mo(110) its bound state already has a bond far longer than in the gas, and so is partly reacted. On GaN the precursor is taken up by reacting (O–H* + MoO₂Cl₂ → O–MoO₂Cl* + HCl), at about 10^2 s⁻¹, or at about 10^3 s⁻¹ if the product of another path (O–H* + MoO₂Cl₂ → O–MoOCl₂(OH)*), which can fall back, is used up at once. On GaN part of that reaction's way has no calculated top, so the rate may be too high. On GaN that reaction may have an easier way than the one that is given, so the rate may be too low. Its calculated uptake is at least tenfold faster on Mo(110) by all 3 methods. It's over 1 s⁻¹ on both by r²SCAN+rVV10."}}, "run_times": {"about": "Measured hours of all the calculations that this pair draws on, most of which other records share. A card is a GPU.", "programs": ["dft", "dft", "PET-MAD-S 1.6.0", "dft-python", "simple-dftd3 1.7"], "r²SCAN+rVV10": {"core_hours": 1540.92, "card_hours": 0.94}, "rev-vdW-DF2": {"core_hours": 149.37}, "optB88-vdW": {"core_hours": 143.95}, "HSE06-D3(BJ)": {"core_hours": 169.57}, "ωB97M-V": {"core_hours": 511.55}, "searches, and other runs": {"core_hours": 514.96, "card_hours": 0.32}}}